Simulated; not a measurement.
{"formula": "Mg6RhPt2", "space_group": "P-3m1", "property": "Bader charges", "method": {"name": "r²SCAN, with Bader's analysis of the density", "program": "our DFT code", "known_error": "In our tests on over 100 crystals, our DFT code's and VASP's mean charges of an element differed by 0.01 e in the median, and by about 0.3 e at most, in perchlorates, where our DFT code's match a calculation with all the electrons."}, "notes": ["Sites are numbered by element in the order of the structure's list, and are given only where an element's atoms differ by 0.05 e or more.", "A Bader charge is not an oxidation state: in a salt it's usually smaller, and in an alloy it also counts how the atoms share the space.", "Our own script averages the atoms' charges, and gives any maximum of the density on a bond between two like atoms of a non-metal or metalloid to those atoms.", "Electrons between the atoms, as in an electride, count as an atom's unless the density has a maximum there.", "The values leave out spin–orbit coupling."], "values": {"mean_charges_e": {"Mg": 1.52, "Rh": -1.85, "Pt": -3.64}, "charges_of_unlike_sites_e": {"Mg1": 1.51, "Mg2": 1.59, "Mg3": 1.47}, "mean_basin_volumes_Å3": {"Mg": 6.2, "Rh": 27.3, "Pt": 43.1}}, "structure": {"cell": {"a": 4.539, "c": 8.455}, "sites": [["Mg", "2c", 0, 0, 0.2974], ["Mg", "2d", "1/3", "2/3", 0.0868], ["Mg", "2d", "1/3", "2/3", 0.4333], ["Rh", "1a", 0, 0, 0], ["Pt", "2d", "1/3", "2/3", 0.7563]], "relaxed_in": "r²SCAN", "starting_structure": "a calculated one from the Alexandria database"}, "ground_state": {"method": "r²SCAN", "program": "our DFT code", "energy_above_hull_meV_per_atom": 53, "magnetic_order": "none"}, "run_times": {"this_property": ["Our DFT code, r²SCAN single point with Bader charges (9 atoms, 726 k-points): 23 s on 4 vCPUs (AMD EPYC)."]}}